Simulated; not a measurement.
{"subject": "Segregation of Cl in place of W to the coincidence interface of tetragonal WSi2(110) with Ti-terminated TiN(111)", "series": ["Guests in place of W at the coincidence interface of tetragonal WSi2(110) with Ti-terminated TiN(111), in which the guest changes", "Cl in place of W at the interfaces of WSi2 (C11b), in which the other material or the faces that meet changes"], "method": "Plane-wave PAW r²SCAN, at a cutoff of 510 eV, with no spin–orbit coupling, zero-point energy or entropy. The periodic cell has 135 sites and one guest for every 0.71 nm² of the interface, 9.0 Å from its images. Its size is fixed, and its second interface, whose atoms are held, is 13.6 Å away across the WSi2. The learned potential PET-MAD proposed forms at the interface from 38 starts. r²SCAN relaxed 6 of those forms, mostly the likeliest to be lowest. The perfect crystal, in a cell of 81 sites, was searched likewise. Throughout, the perfect crystal included, the guest replaces one W atom. It may prefer another sort of site, which isn't compared here. A guest beside a vacancy wasn't tried, and a large one may lie lower there. Nor was it tried on the sites of the TiN or inside that, where it may lie lower. Relaxations ran to 0.015 eV/Å, looser than the program's default, on 6 k-points with a Gaussian smearing of 0.25 eV. Each energy is a single point on 35 k-points, at a smearing of 0.15 eV, with a search for lower electronic states, extrapolated to no smearing. In those the program solves a few k-points and interpolates to the rest, which isn't its default, and the search's trials take a coarser mesh. The other cells' meshes are about as dense. The other methods are such single points on r²SCAN's lowest structures, scaled to their own volume of WSi2: PBEsol (480 eV, lengths × 0.9988) and RPBE (480 eV, lengths × 1.011). Neighbours are an element's atoms up to 1.25 times as far as its nearest. A segregation energy is a form's energy less that of the guest's lowest form in the perfect crystal, so a negative one means that the interface binds it. The perfect crystal's lowest form was also relaxed in r²SCAN in a cell of 432 sites. That changes its lowest energy by -0.03 eV in r²SCAN, -0.02 eV in PBEsol and -0.02 eV in RPBE, and the segregation energies count from there. Whether the guest would dissolve or precipitate isn't tested.", "known_errors": "In our tests on 6 cases at interfaces, twice the area moved the lowest segregation energy by 0.04 eV on average (8% of the mean size, and at most 0.11 eV), and the change in the work of separation by 0.07 eV on average (8% of the mean size, and at most 0.18 eV). Harder searches on other potentials found a form over 0.05 eV lower, in the bulk or at the interface, in none of 20 random cases, and on the faces in 4 of 20. None of those tests had a compound wire or SiO2. In MoSi2 and WSi2 a defect's energy can converge slowly with the cell's size. So a weak binding's sign may differ at a lower coverage. ", "lab_check": "Too few measurements could be compared to pass or fail our segregation energies at interfaces. Against the only one, a loosely measured enthalpy at Al's interface with Al₂O₃, r²SCAN bound the guest too weakly, by 57% of the measured size.", "clean_interface": {"method": "r²SCAN", "surface_cells_of_wire_and_partner": [4, 9], "angle_between_their_shortest_lattice_vectors_deg": 0.2, "wire_strain_percent": 0, "partner_principal_strains_percent": [1.2, 0.4], "wire_thickness_A": 13.6, "partner_thickness_A": 9.6, "wire_atoms_in_a_full_layer": 12, "wire_atoms_added_at_the_interface": 0, "wires_outer_layers": [{"atoms": 12, "spacing_from_the_partners_first_layer_A": 2.34}], "pairs_across_the_interface": {"Si-N": {"shortest_A": 3.49}, "Si-Ti": {"shortest_A": 2.46, "within_3.25_A": {"pairs_per_nm2": 19.7, "mean_A": 2.66}}, "W-N": {"shortest_A": 3.62}, "W-Ti": {"shortest_A": 2.55, "within_3.86_A": {"pairs_per_nm2": 26.8, "mean_A": 3.32}}}, "work_of_separation_J_m2": 4.49, "work_of_parting_one_layer_within_the_wire_J_m2": 4.3, "found_by": "learned potentials' searches over translations and the number of the wire's formula units, with the lowest forms relaxed in r²SCAN. The orientation and termination were chosen, and the interface was kept sharp."}, "in_the_perfect_crystal": [{"form": "in place of W", "r²SCAN": {"site_without_the_guest": {"neighbours": "10 Si at a mean 2.61 Å and 4 W at a mean 3.21 Å", "Voronoi_volume_A3": 13.4}, "guest_off_that_site_A": 0.89, "guest_to_neighbours_A": {"Si": [2.07, 2.45, 2.45, 2.45, 2.45]}, "guest_Voronoi_volume_A3": 14.2, "largest_move_of_the_host_A": 0.34, "guest_Bader_charge_e": -1.07, "guest_Hirshfeld_moment_muB": 0.0}, "PBEsol": {"guest_Hirshfeld_moment_muB": 0.0}, "RPBE": {"guest_Hirshfeld_moment_muB": 0.0}}], "at_the_interface": [{"form": "in place of W, 0.9 Å from the plane (the roomiest site)", "such_places_per_nm2": 1.41, "r²SCAN": {"site_without_the_guest": {"neighbours": "1 Ti at a mean 2.55 Å, 8 Si at a mean 2.64 Å and 2 W at a mean 3.21 Å", "Voronoi_volume_A3": 14.5}, "guest_off_that_site_A": 0.91, "guest_to_neighbours_A": {"Si": [2.29, 2.53, 2.53, 2.74], "Ti": [2.32]}, "guest_Voronoi_volume_A3": 15.5, "largest_move_of_the_host_A": 0.55, "guest_Bader_charge_e": -0.93, "guest_Hirshfeld_moment_muB": 0.0, "segregation_energy_eV": -3.41}, "PBEsol": {"guest_Hirshfeld_moment_muB": 0.0}, "RPBE": {"guest_Hirshfeld_moment_muB": 0.0}}, {"form": "in place of W, 0.3 Å from the plane", "such_places_per_nm2": 2.82, "r²SCAN": {"site_without_the_guest": {"neighbours": "8 Si at a mean 2.60 Å, 4 Ti at a mean 3.14 Å and 2 W at a mean 3.20 Å", "Voronoi_volume_A3": 14.1}, "guest_off_that_site_A": 1.11, "guest_to_neighbours_A": {"Ti": [2.3, 2.31, 2.47], "Si": [2.49, 2.65, 2.74, 3.08], "N": [2.97, 3.2, 3.22]}, "guest_Voronoi_volume_A3": 15.1, "largest_move_of_the_host_A": 0.27, "guest_Bader_charge_e": -0.88, "guest_Hirshfeld_moment_muB": 0.0, "segregation_energy_eV": -2.56}}, {"form": "in place of W, 0.4 Å from the plane", "such_places_per_nm2": 1.41, "r²SCAN": {"site_without_the_guest": {"neighbours": "8 Si at a mean 2.58 Å, 4 Ti at a mean 3.19 Å and 2 W at a mean 3.16 Å", "Voronoi_volume_A3": 14.0}, "guest_off_that_site_A": 1.01, "guest_to_neighbours_A": {"Ti": [2.3, 2.31, 2.56], "Si": [2.49, 2.64, 2.82, 2.92, 3.07], "N": [3.0, 3.3, 3.32]}, "guest_Voronoi_volume_A3": 15.1, "largest_move_of_the_host_A": 0.38, "guest_Bader_charge_e": -0.89, "guest_Hirshfeld_moment_muB": 0.0, "segregation_energy_eV": -1.86}}, {"form": "in place of W, 3.5 Å from the plane (the tightest site)", "such_places_per_nm2": 1.41, "r²SCAN": {"site_without_the_guest": {"neighbours": "10 Si at a mean 2.60 Å and 4 W at a mean 3.20 Å", "Voronoi_volume_A3": 13.3}, "guest_off_that_site_A": 0.92, "guest_to_neighbours_A": {"Si": [2.07, 2.34, 2.44, 2.44]}, "guest_Voronoi_volume_A3": 14.1, "largest_move_of_the_host_A": 0.38, "guest_Bader_charge_e": -1.08, "guest_Hirshfeld_moment_muB": 0.0, "segregation_energy_eV": -0.39}}], "lowest_form": {"segregation_energy_eV": {"r²SCAN": -3.41, "PBEsol": -3.17, "RPBE": -3.11}, "agreement": "The methods agree on the sign. In r²SCAN, PBEsol and RPBE the interface binds the guest. They span 0.30 eV, or 9% of the largest."}, "cohesion": {"method": "The cell is parted between its two materials by 13 Å of vacuum, with a dipole correction, and relaxed. The change in the work of separation is the guest's energy on the faces less that in its lowest form at the interface (Rice and Wang's measure), so a positive one strengthens it and a negative one embrittles it. This is ideal brittle parting, with no plasticity, and it matters only as far as the guest gathers there. r²SCAN relaxed 3 of the potential's forms on the faces. The two materials stay joined at the cell's second interface.", "lab_check": "This sort missed its lab check, of the sign of a guest's effect on adhesion. With the guest in the lowest form that counted on either face, r²SCAN (in some cases r²SCAN+rVV10) had the right sign in 12 of 13 cases where it lowers a measured adhesion, and in 6 of 11 where it raises one (3 of 11 before we found values on oxides' faces unsound, and stopped counting them). With the guest kept on the wire's face those were 9 of 13 and 9 of 11. Most of the measurements are loose, and a bare face can be far more reactive than a real one.", "doubts": ["Some of these results are doubtful; see the notes after them."], "with_the_guest_on_the_face_of_the_wire": {"form": "1.7 Å beyond the outermost plane of the face of WSi2, with one W site left empty 2.5 Å away", "r²SCAN": {"site_without_the_guest": {"neighbours": "8 Si at a mean 2.58 Å and 2 W at a mean 3.15 Å"}, "guest_off_that_site_A": 2.53, "guest_to_neighbours_A": {"Si": [2.37, 2.37]}, "largest_move_of_the_host_A": 0.3, "guest_Bader_charge_e": -0.73, "guest_Hirshfeld_moment_muB": 0.0, "change_in_work_function_eV": 0.09, "segregation_energy_eV": -6.93}, "PBEsol": {"guest_Hirshfeld_moment_muB": 0.0}, "RPBE": {"guest_Hirshfeld_moment_muB": 0.0}, "change_in_work_of_separation_eV_per_guest": {"r²SCAN": -3.52, "PBEsol": -3.09, "RPBE": -3.39}, "at_this_coverage": {"r²SCAN": {"J_m2": -0.8, "percent_of_the_clean_work": -17.7}}, "agreement": "The methods agree on the sign. In r²SCAN, PBEsol and RPBE it lowers the work of this parting, which isn't the easiest. They span 0.43 eV, or 12% of the largest."}, "with_the_guest_on_the_face_of_the_other_material": {"form": "1.8 Å beyond the outermost plane of the face of TiN, with one W site left empty on the other face", "r²SCAN": {"site_without_the_guest": {"neighbours": "8 Si at a mean 2.58 Å and 2 W at a mean 3.15 Å"}, "guest_to_neighbours_A": {"Ti": [2.51, 2.51, 2.51], "N": [3.35, 3.36, 3.36]}, "largest_move_of_the_host_A": 0.09, "guest_Bader_charge_e": -0.81, "guest_Hirshfeld_moment_muB": 0.08, "change_in_work_function_eV": -0.11, "segregation_energy_eV": -8.89}, "PBEsol": {"guest_Hirshfeld_moment_muB": 0.06}, "RPBE": {"guest_Hirshfeld_moment_muB": 0.07}, "change_in_work_of_separation_eV_per_guest": {"r²SCAN": -5.48, "PBEsol": -5.11, "RPBE": -5.2}, "at_this_coverage": {"r²SCAN": {"J_m2": -1.24, "percent_of_the_clean_work": -27.6}}, "agreement": "The methods agree on the sign. In r²SCAN, PBEsol and RPBE it lowers the work of separation of the interface. They span 0.37 eV, or 7% of the largest."}, "notes_on_the_results": {"doubts": ["In r²SCAN, PBEsol and RPBE, on the faces, the cell without the guest is magnetic, and the guest can change its moments.", "The clean WSi2 parts more easily within itself, so this isn't where the joint would break, and its own atoms may also gain by staying on the other face."]}}, "structure": {"about": "The lowest form at the interface, relaxed in r²SCAN, in Å, from the guest outwards. The interface is normal to z.", "cell": [[9.029, 0.0, 0.0], [4.46, 7.851, 0.0], [1.113, 0.648, 23.214]], "atoms": "Cl 0.00 0.00 0.00; Si -1.98 -1.15 0.06; Ti 0.82 0.48 2.11; Si 0.82 -2.39 -0.15; Si -1.67 1.89 -0.15; Si -0.33 -0.19 -2.71; Si 1.81 1.05 -2.30; Ti -0.73 -2.20 2.10; Ti -2.28 0.45 2.10; Si 3.02 -0.93 -0.17; Si 0.68 3.09 -0.17; N -0.73 -0.43 3.18; Si 2.97 1.73 -0.15; W 1.90 -1.53 -2.58; W -0.39 2.40 -2.58; Ti 2.27 -2.18 2.08; Ti -0.77 3.05 2.08; Si -0.36 -2.79 -2.52; Si -2.61 1.07 -2.52; W -1.48 -3.51 -0.34; W -3.78 0.45 -0.34; W -2.60 -1.51 -2.56; N 2.26 -0.43 3.23; N 0.74 2.18 3.23; Ti 3.73 0.43 2.04; Ti 2.22 3.03 2.04; N 0.79 -3.06 3.21; N -2.27 2.20 3.21; Si -3.89 -2.26 -0.58; Ti 0.75 -1.30 4.41; Ti -0.76 1.29 4.41; Ti -3.74 -2.18 1.94; Si 4.12 -0.21 -2.57; Si 1.86 3.69 -2.57; W 0.75 0.44 -4.88; N -2.24 -3.06 3.20; N -3.76 -0.44 3.20; Ti -2.24 -1.30 4.41; Ti 2.26 1.32 4.43; Si -1.51 -0.88 -4.86; Si 0.77 -2.18 -4.84; Si -1.51 1.75 -4.84; W 4.08 2.38 -2.57; N 3.74 2.18 3.19; N 0.75 0.44 5.67; Si 3.00 -0.86 -4.83; Si 0.73 3.03 -4.83; Si 2.99 1.74 -4.83; Ti 3.77 -1.31 4.40; Ti 0.72 3.93 4.40; Si 5.22 3.04 -0.50; N -0.75 -2.18 5.64; N -2.26 0.42 5.64; W -1.48 -3.49 -4.84; W -3.77 0.43 -4.84; Si -4.90 -2.85 -2.66; Ti 5.22 3.04 1.98; N 2.28 -2.17 5.64; N -0.76 3.06 5.64; Si -3.73 -2.17 -4.84; N 3.76 0.42 5.64; N 2.22 3.06 5.64; N -5.24 -3.05 3.19; Ti 5.25 1.32 4.36; Ti 3.74 3.92 4.36; Ti -0.74 -0.43 6.92; W -6.02 -3.50 -0.38; Si -0.36 -0.21 -7.10; N -3.75 -2.18 5.64; Ti 0.73 2.17 6.93; Ti 2.25 -0.44 6.93; Si 1.88 1.09 -7.12; W 1.90 -1.53 -7.11; W -0.40 2.41 -7.11; Ti 0.77 -3.03 6.84; Ti -2.25 2.17 6.84; Si -0.36 -2.85 -7.12; Si -2.66 1.09 -7.12; W -2.62 -1.53 -7.10; Si 5.22 3.04 -4.84; Si 6.36 3.70 -2.61; Ti -3.76 -0.43 6.88; Ti -2.24 -3.05 6.88; Ti 3.72 2.17 6.85; Si 4.15 -0.21 -7.11; Si 1.87 3.71 -7.11; N 0.76 -1.31 8.10; N -0.77 1.31 8.10; N 5.24 3.05 5.61; W -6.00 -3.49 -4.85; N 2.25 1.31 8.09; N -2.26 -1.31 8.09; W 4.12 2.40 -7.11; Ti 6.74 3.92 4.38; N 3.77 -1.31 8.10; N 0.72 3.92 8.10; Si -4.88 -2.84 -7.10; Ti -5.25 -3.06 6.89; Ti 0.77 0.45 9.30; W 0.77 0.45 -9.36; Ti -0.74 -2.20 9.21; Ti -2.28 0.45 9.21; Si -1.51 -0.88 -9.34; Si 0.77 -2.18 -9.40; Si -1.52 1.75 -9.40; N 5.25 1.29 8.04; N 3.71 3.93 8.04; Ti 2.25 -2.21 9.24; Ti -0.81 3.05 9.24; Si 3.02 -0.87 -9.40; Si 0.74 3.05 -9.40; Ti 3.77 0.46 9.25; Ti 2.26 3.05 9.25; Si 3.01 1.75 -9.44; W -1.48 -3.49 -9.39; W -3.77 0.44 -9.39; Si 6.37 3.71 -7.11; Si -3.73 -2.17 -9.33; Ti -3.76 -2.19 9.33; Ti 5.24 3.05 9.00; N 6.76 3.93 8.03; Si 5.24 3.05 -9.44; Si -0.39 -0.23 -11.45; W -6.01 -3.50 -9.36; Si 0.73 -2.16 11.48; Si -1.52 1.70 11.48; W 1.89 -1.52 -11.61; W -0.39 2.39 -11.61; W -2.61 -1.52 -11.58; Si 2.96 1.72 11.49; Si -1.53 -3.43 11.46; Si -3.74 0.37 11.46; Si -4.85 -2.82 -11.42; W 5.24 3.05 11.55; Si -5.94 -3.46 11.46"}, "run_times": ["relaxations with the learned potential PET-MAD, which propose the guest's sites, 3 runs (81 to 135 atoms): 68 to 318 s each on 16 vCPUs (AMD EPYC).", "r²SCAN relaxation, 13 runs (81 to 135 atoms): 34 to 510 s each on 8 vCPUs (AMD EPYC, Intel Xeon).", "r²SCAN single point, with a search for lower electronic states, in the DFT code, 4 runs (81 atoms): 243 to 464 s each on 8 vCPUs (AMD EPYC, Intel Xeon).", "PBEsol stresses of the perfect crystal, for its lattice, in the DFT code (3 atoms): 22 s on 16 vCPUs (AMD EPYC).", "PBEsol single point, with a search for lower electronic states, in the DFT code, 4 runs (81 atoms): 107 to 461 s each on 8 vCPUs (AMD EPYC, Intel Xeon).", "RPBE stresses of the perfect crystal, for its lattice, in the DFT code (3 atoms): 25 s on 16 vCPUs (AMD EPYC).", "RPBE single point, with a search for lower electronic states, in the DFT code, 4 runs (81 atoms): 99 to 339 s each on 8 vCPUs (AMD EPYC, Intel Xeon).", "r²SCAN single point, with a search for lower electronic states, in the DFT code, 5 runs (135 atoms): 368 to 637 s each on 16 vCPUs (AMD EPYC, Intel Xeon).", "PBEsol single point, with a search for lower electronic states, in the DFT code, 3 runs (135 atoms): 24 to 50 s each on one H200.", "PBEsol single point, with a search for lower electronic states, in the DFT code (135 atoms): 356 s on 16 vCPUs (AMD EPYC).", "RPBE single point, with a search for lower electronic states, in the DFT code, 3 runs (135 atoms): 20 to 64 s each on one H200.", "RPBE single point, with a search for lower electronic states, in the DFT code (135 atoms): 429 s on 16 vCPUs (AMD EPYC).", "r²SCAN relaxation, 2 runs (135 atoms): 2,493 to 2,562 s each on 16 vCPUs (AMD EPYC, Intel Xeon).", "r²SCAN relaxation, 2 runs (135 atoms): 30 to 37 s each on one H200.", "r²SCAN relaxation, 2 runs (135 to 432 atoms): 16 to 37 s each on one H100.", "r²SCAN single point, with a search for lower electronic states, in the DFT code, 3 runs (135 atoms): 131 to 208 s each on one H200.", "r²SCAN single point, with a search for lower electronic states, in the DFT code, 3 runs (135 to 432 atoms): 55 to 201 s each on one H100.", "PBEsol single point, with a search for lower electronic states, in the DFT code, 3 runs (135 to 432 atoms): 23 to 61 s each on one H100.", "RPBE single point, with a search for lower electronic states, in the DFT code, 3 runs (135 to 432 atoms): 25 to 64 s each on one H100."]}